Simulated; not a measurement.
{"formula": "K3GdF6", "space_group": "P2_1/c", "property": "the electronic and static permittivities, Born charges and optical vibrations at Γ", "method": {"name": "the dielectric response, starting from the crystal as relaxed in PBE", "program": "our DFT code", "run_in": "PBE", "as_run": ["Our DFT code calculated the response to a field and the vibrations at Γ by perturbation theory in PBE, for the relaxed crystal, in its magnetic order."], "by_quantity": ["birefringence: PBE, of the electrons alone, at long wavelengths; in size", "refractive index: PBE, of the electrons alone, at long wavelengths"], "in_general": "Perturbation theory gives the electronic permittivity and, except in most magnets, the Born charges. Where it can't take the ground state's functional, another stands in. Harmonic vibrations give the ions' part. Against measurements, r²SCAN's electronic permittivity was typically 5% off (HSE06's 2%), at worst 31% high or 66% low, and the top frequency 3%. Across 120 crystals, r²SCAN's static permittivity was typically 4% off below 20, and 21% above. Our DFT code gives the electrons' response and force constants. A repeat uses VASP. Our own scripts take slopes where runs give only forces or Berry phases, impose symmetry and sum rules, find the modes, and apply Gonze and Lee's formulas."}, "notes": ["Our DFT code calculated the response to a field and the vibrations at Γ by perturbation theory in PBE, for the relaxed crystal, in its magnetic order."], "caution": "Some of these results are doubtful; see the notes after them.", "values": {"electronic_permittivity": 2.0, "static_permittivity": null, "refractive_index": 1.416, "birefringence": 0.009, "lowest_optical_vibration_at_Γ_in_cm⁻¹": 22, "highest_vibration_at_Γ_without_the_longitudinal_shift_in_cm⁻¹": 437, "highest_vibration_at_Γ_with_the_longitudinal_shift_in_cm⁻¹": 437}, "structure": {"cell": {"a": 6.445, "b": 6.686, "c": 11.172, "beta": 124.24}, "sites": [["K", "2a", 0, 0, 0], ["K", "4e", 0.2241, 0.0511, 0.742], ["Gd", "2d", 0.5, 0, 0.5], ["F", "4e", 0.1679, 0.1793, 0.4488], ["F", "4e", 0.2496, 0.7303, 0.4216], ["F", "4e", 0.3972, 0.0661, 0.2763]], "relaxed_in": "PBE", "starting_structure": "a calculated one from the Materials Project"}, "notes_on_the_results": {"notes": ["Electronic permittivity ε∞, with the ions held: 2.00 along b, and from 1.99 to 2.02 in the plane of a and c, with a mean of 2.00. Well below the gap and above the vibrations, the mean gives a refractive index of 1.416, and the birefringence is 0.009.", "Born charges in e, as means over directions: K1 +1.20, K2 +1.16, Gd +3.39, F1 −1.15 (principal values −1.72, −0.89 and −0.85), F2 −1.15 (principal values −1.74, −0.88 and −0.83), F3 −1.15 (principal values −1.69, −0.95 and −0.81).", "The static permittivity is too unsure to count as a result. A polar vibration, at 22 cm⁻¹, is too near zero to tell whether the crystal would distort, since for such a vibration a real frequency under 26 cm⁻¹ can't be told from an imaginary one. As calculated, the static permittivity would be 9.20 along b, and from 7.62 to 45.6 in the plane of a and c, with a mean of 20.8. The polar vibrations' mean frequency, weighted by what each adds and taken over inverse squares, is only roughly 26 cm⁻¹.", "Optical vibrations at Γ, without the longitudinal shift, run from 22 to 437 cm⁻¹, and number 57. The lowest one's kinetic energy is 57% F, 23% K and 21% Gd, and the highest one's 100% F. With the field that a long polar wave brings, the polar vibrations reach 414 cm⁻¹ at most, so the highest frequency is still the 437 of one that isn't polar."], "on_the_method": {"caveats": ["The static permittivity is too unsure to count as a result. A polar vibration, at 22 cm⁻¹, is too near zero to tell whether the crystal would distort, since for such a vibration a real frequency under 26 cm⁻¹ can't be told from an imaginary one."]}}, "run_times": {"this_calculation": ["Our DFT code, PBE DFPT Γ-point phonons, permittivity and Born charges with their ground state (20 atoms, 24 k-points, spin-polarised): 14 min on 16 vCPUs (Intel Xeon)."]}}